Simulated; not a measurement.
{"formula": "Lu2GeO5", "space_group": "C2/c", "property": "band gap", "method": {"name": "HSE06, without phonons or spin–orbit coupling, but for the values that name the coupling", "program": "dft"}, "notes": ["The change that spin–orbit coupling makes to the gap is from HSE06 made self-consistent with it."], "caution": "The crystal's structure or ground state is in some doubt; see the notes after the results.", "values": {"band_gap_eV": 5.55, "gap_type": "direct", "valence_top_at": "Γ", "conduction_bottom_at": "Γ", "least_direct_gap_eV": 5.55, "band_gap_with_spin_orbit_eV": 5.53, "least_direct_gap_with_spin_orbit_eV": 5.53}, "structure": {"cell": {"a": 14.686, "b": 6.734, "c": 10.281, "beta": 121.82}, "sites": [["Lu", "8f", 0.0361, 0.2416, 0.4676], ["Lu", "8f", 0.137, 0.1271, 0.8389], ["Ge", "8f", 0.1857, 0.4035, 0.3081], ["O", "8f", 0.0166, 0.0987, 0.8973], ["O", "8f", 0.0834, 0.4889, 0.1299], ["O", "8f", 0.118, 0.2001, 0.3286], ["O", "8f", 0.1946, 0.1577, 0.6775], ["O", "8f", 0.2054, 0.4227, 0.9459]], "relaxed_in": "r²SCAN", "starting_structure": "a calculated one from the Materials Project"}, "ground_state": {"method": "r²SCAN", "program": "dft", "energy_above_hull_meV_per_atom": 19, "band_gap_eV": 4.32, "magnetic_order": "none"}, "notes_on_the_results": {"notes": ["The remaining notes are on the crystal's structure and ground state.", "Another structure of this formula, one from the Materials Project in space group P2_1/c, lies 6 meV per atom below the crystal."], "on_the_method": {"known_error": "In our tests on crystals other than halides to which it gave 4 to 6 eV, HSE06 missed 14 measured band gaps by 0.4 eV on average, nearly always too narrow, and 28 edges of absorption by as much, either way."}}, "run_times": {"this_property": ["HSE06 single point with band energies, 2 runs (32 atoms): 68 s (16 k-points, bands at 3 k-points) and 89 s (12 k-points, bands at 4 k-points) on 16 vCPUs (AMD EPYC).", "r²SCAN+SOC single point with band energies (32 atoms, 18 k-points, with a search for the band edges over many further k-points): 41 s on 16 vCPUs (AMD EPYC).", "HSE06+SOC single point (32 atoms, 12 k-points): 3.0 min on 32 vCPUs (AMD EPYC).", "Together these used 2.5 vCPU-hours."]}}